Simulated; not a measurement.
{"material": "amorphous Sb₃₄Ge₁₅Se₅₁", "family": "selector and phase-change alloys", "design": {"base": "Se", "second": "Sb", "second_percent": 34, "third": "Ge", "third_percent": 15, "fourth": null, "fourth_percent": 0}, "nominal_atomic_percent": {"Ge": 15.0, "Sb": 34.0, "Se": 51.0}, "method": "One cell of this glass, which learned potentials quenched from the melt and DFT then relaxed. One cell's values scatter about the glass's. The melts were cooled under a load, which was chosen to bring six trial glasses near their measured densities. So fast a quench leaves more disorder than a real glass has, and the composition may really crystallise or unmix. VASP then calculated the cells in r²SCAN+rVV10 at one k-point, without spin. A cell counts as relaxed if no force is over 0.15 eV/Å. A learned potential proposes how the ions follow a strain or a field, and directions in which it slides are pinned. That can leave one cell's modulus a fifth too high. The moduli are Voigt's averages, an upper bound. Neighbours are counted within 0.4 Å of the sum of their covalent radii but not across four-membered rings, and their means are over the atoms. The mean bond length averages each kind of bond's median. The formation energy is from the elements' crystals and molecules, whose runs had their own cutoff and k-meshes, with no correction. The electrons' responses are plain r²SCAN's. The spectrum is of independent electrons on a finer mesh, with the empty bands raised by HSE06's shift. Tauc's line is fitted where α is 100,000 to 400,000 per cm. The index is at 1550 nm, from that spectrum alone. The index leaves out the defects' absorption, below the Tauc gap or under 0.25 eV in r²SCAN. A nearly gapless cell's index can be a fifth from the others'.", "check_against_measurements": {"summary": "Against measurements on chalcogenide films and glasses, this method's mean error, and its root-mean-square error in a change, were: density 3% low and 4% (32 cases, and 1 with no value); Young's modulus 14% low and 20% (32 cases); index 7% high and 11% (18 cases); dielectric constant κ 4% high and 24% (8 cases, and 2 with no value); Tauc gap 22% low and 29% (27 cases). Over amorphous materials of all sorts, they were 1% high and 2% for 50 bond lengths, and 1% high and 13% for 53 coordination numbers. Between like materials the Tauc gap did no better than predicting no change. There were too few cases to judge dielectric constant κ. No formation energy or thermal conductivity was compared.", "properties": {"density": {"bar": "met", "least_change_taken_as_resolved": "10%"}, "Young's modulus": {"bar": "missed, with an error in a change of 20%, against a bar of 13% and 44% for predicting no change", "least_change_taken_as_resolved": "22%"}, "refractive index": {"bar": "missed, with an error in a change of 11%, against a bar of 3.5% and 22% for predicting no change", "least_change_taken_as_resolved": "13%"}, "mean bond length": {"bar": "missed, with an error in a change of 2.7% among films, against a bar of 2% and 22% for predicting no change", "least_change_taken_as_resolved": "4%"}, "mean coordination number": {"bar": "missed, with an error in a change of 13% (15% among films), against a bar of 10% and 69% for predicting no change", "least_change_taken_as_resolved": "17%"}}, "failed": {"Tauc gap, between like materials": "an error in a change of 29%, against a bar of 9% and 24% for predicting no change"}}, "atoms_in_the_cell": {"Ge": 15, "Sb": 34, "Se": 51}, "density_g_per_cm3": 5.152, "youngs_modulus_gpa": 21.907, "mean_coordination": 2.68, "mean_bond_length_angstrom": 2.605, "formation_energy_ev_per_atom": -0.13, "bulk_modulus_gpa": 15.83, "shear_modulus_gpa": 8.629, "failures": [], "structure_from_the_learned_potential": {"cubic_cell_side_angstrom": 14.332, "positions_angstrom": {"Ge": [[10.887, 4.285, 7.82], [12.207, 1.243, 8.752], [0.303, 10.393, 5.102], [2.727, 11.169, 5.431], [0.922, 11.106, 8.888], [7.461, 12.721, 4.079], [13.403, 14.004, 5.585], [13.042, 3.49, 0.29], [6.743, 10.261, 10.532], [5.665, 12.493, 10.621], [13.327, 8.347, 10.876], [2.721, 13.646, 5.36], [0.32, 7.441, 7.951], [8.069, 9.847, 12.59], [8.679, 7.644, 3.811]], "Sb": [[1.715, 2.6, 9.543], [4.677, 5.09, 9.132], [4.454, 3.216, 12.286], [4.669, 9.943, 4.061], [7.227, 6.651, 12.744], [10.009, 8.485, 8.57], [4.408, 7.843, 8.302], [13.958, 13.984, 0.544], [9.174, 5.385, 0.185], [12.184, 13.832, 12.527], [10.298, 10.349, 2.035], [13.679, 11.358, 12.388], [7.995, 13.373, 14.113], [12.95, 7.584, 13.474], [10.181, 4.875, 11.829], [1.17, 6.373, 4.47], [7.508, 10.227, 0.956], [5.399, 3.914, 1.368], [10.768, 4.565, 4.088], [8.063, 10.621, 8.252], [7.526, 1.74, 4.734], [9.519, 12.651, 9.74], [1.435, 2.26, 3.387], [4.262, 1.456, 6.121], [2.906, 9.168, 1.759], [5.533, 5.827, 5.031], [6.735, 8.065, 6.455], [7.538, 1.519, 12.493], [11.077, 8.596, 5.849], [3.763, 13.351, 8.919], [3.369, 10.759, 12.925], [10.318, 2.051, 11.973], [11.773, 0.317, 2.323], [1.531, 5.31, 0.444]], "Se": [[4.621, 5.504, 13.724], [4.186, 1.922, 0.3], [3.191, 10.651, 7.7], [2.003, 12.595, 10.632], [1.224, 7.654, 13.705], [11.944, 6.107, 5.936], [0.148, 8.647, 3.449], [11.03, 2.499, 1.049], [12.984, 4.435, 12.49], [11.537, 13.978, 7.047], [13.145, 12.084, 4.137], [8.406, 0.202, 2.794], [13.326, 9.654, 7.023], [9.397, 11.839, 12.275], [1.255, 8.705, 9.998], [5.12, 1.675, 3.69], [4.806, 9.029, 14.275], [5.881, 4.151, 6.998], [12.607, 10.057, 0.012], [12.768, 6.634, 9.346], [13.366, 1.817, 4.359], [4.178, 1.582, 9.724], [9.971, 1.875, 9.364], [8.327, 6.619, 7.924], [6.94, 7.936, 2.093], [1.962, 3.727, 11.861], [5.036, 12.851, 12.901], [2.279, 11.528, 0.823], [8.244, 5.154, 3.795], [5.367, 12.295, 3.06], [10.539, 13.113, 0.525], [7.787, 3.099, 0.466], [0.58, 2.004, 0.237], [2.208, 4.91, 8.371], [13.633, 0.314, 10.368], [7.483, 4.73, 11.076], [10.629, 7.755, 2.282], [7.276, 13.866, 6.176], [2.192, 2.948, 5.793], [13.193, 3.238, 8.001], [2.927, 5.931, 2.546], [10.337, 2.77, 5.868], [2.007, 14.094, 3.122], [3.296, 7.372, 5.571], [5.168, 8.539, 10.729], [12.278, 10.451, 10.384], [13.6, 5.22, 1.857], [9.504, 8.071, 11.961], [7.35, 14.107, 10.008], [8.91, 10.883, 4.378], [0.924, 13.86, 7.007]]}}, "structure_relaxed_by_dft": {"cubic_cell_side_angstrom": 14.396, "positions_angstrom": {"Ge": [[10.909, 4.293, 7.554], [12.194, 1.283, 8.764], [0.263, 10.622, 5.264], [2.737, 11.357, 5.604], [0.872, 11.337, 8.969], [7.429, 12.416, 4.453], [13.552, 14.225, 5.592], [12.992, 3.79, 14.379], [6.827, 10.104, 10.563], [5.692, 12.351, 10.6], [13.209, 8.481, 10.962], [2.823, 13.852, 5.383], [0.316, 7.747, 8.021], [8.132, 9.796, 12.7], [8.631, 7.507, 3.646]], "Sb": [[1.876, 2.82, 10.155], [4.806, 4.708, 8.792], [5.026, 3.576, 12.654], [4.451, 10.093, 3.955], [7.127, 6.758, 13.431], [10.012, 8.242, 8.678], [4.15, 7.54, 8.628], [14.387, 0.151, 0.205], [9.122, 5.054, 0.24], [12.265, 13.905, 12.681], [10.105, 10.417, 2.285], [13.71, 11.397, 12.537], [8.156, 13.36, 14.161], [12.743, 7.791, 13.596], [9.781, 4.795, 11.815], [1.058, 6.576, 4.355], [7.411, 10.328, 0.95], [5.628, 3.586, 2.046], [10.922, 4.64, 3.806], [8.271, 10.522, 8.339], [7.958, 1.044, 5.795], [9.737, 12.511, 9.847], [1.924, 1.97, 2.496], [4.32, 1.699, 5.972], [2.506, 9.53, 1.665], [5.408, 6.354, 4.853], [6.376, 8.235, 6.847], [7.44, 1.123, 12.295], [11.177, 8.518, 5.963], [3.732, 13.554, 9.125], [3.301, 10.68, 12.697], [10.153, 1.964, 11.824], [12.361, 0.565, 2.295], [1.622, 5.598, 0.327]], "Se": [[4.924, 5.461, 0.106], [4.153, 1.82, 0.892], [3.168, 10.788, 7.884], [1.921, 12.763, 10.78], [1.005, 7.861, 13.591], [12.096, 6.049, 5.897], [14.294, 8.868, 3.658], [11.235, 2.59, 1.061], [12.513, 4.846, 12.323], [11.649, 14.096, 7.008], [13.22, 12.266, 4.203], [9.097, 14.069, 3.909], [13.244, 9.826, 7.148], [9.524, 11.791, 12.403], [1.089, 8.966, 10.137], [6.036, 1.337, 4.029], [4.421, 9.01, 14.392], [5.957, 4.366, 6.442], [12.479, 10.265, 0.103], [12.945, 6.698, 9.397], [13.791, 1.809, 4.221], [4.051, 1.415, 10.56], [9.882, 1.767, 9.236], [8.218, 6.59, 7.697], [6.871, 7.96, 1.902], [2.983, 4.806, 11.51], [5.139, 12.618, 12.897], [2.01, 11.78, 0.278], [8.383, 5.007, 3.558], [5.509, 12.299, 3.016], [10.54, 13.354, 0.694], [7.679, 2.809, 0.513], [0.435, 2.489, 13.618], [2.424, 4.017, 7.912], [13.583, 0.241, 10.344], [6.886, 5.012, 11.339], [10.595, 7.848, 2.181], [6.677, 13.152, 6.592], [2.969, 3.314, 4.453], [13.178, 3.287, 8.034], [2.854, 6.528, 2.458], [10.535, 2.755, 5.5], [2.188, 13.879, 3.1], [3.126, 7.355, 5.789], [5.29, 8.338, 10.894], [12.203, 10.641, 10.448], [13.756, 5.322, 1.656], [9.591, 7.986, 12.228], [7.448, 13.972, 10.023], [8.555, 10.347, 4.627], [1.021, 14.24, 7.024]]}}, "run_times": ["melt and quench on a learned NEP in LAMMPS, and an anneal on PET-MAD-S 1.6, 6 runs (100 atoms): 1,089 to 1,345 s each on 4 vCPUs (AMD EPYC).", "r²SCAN+rVV10 relaxation in VASP, 6 runs (100 atoms): 317 to 2,112 s each on 16 vCPUs (AMD EPYC, Intel Xeon).", "r²SCAN response to a field in VASP, with no result: 9,699 s on 16 vCPUs (AMD EPYC).", "r²SCAN+rVV10 elastic constants in VASP, 6 runs (100 atoms): 649 to 1,193 s each on 16 vCPUs (AMD EPYC, Intel Xeon).", "HSE06 levels in VASP, 4 runs (100 atoms): 200 to 274 s each on 16 vCPUs (AMD EPYC).", "r²SCAN optical spectrum in VASP, 4 runs (100 atoms): 324 to 557 s each on 16 vCPUs (AMD EPYC, Intel Xeon).", "r²SCAN response to a field in VASP, 3 runs (100 atoms): 1,813 to 4,313 s each on 16 vCPUs (AMD EPYC).", "r²SCAN+rVV10 force constants in VASP, 3 runs (100 atoms): 376 to 806 s each on 16 vCPUs (AMD EPYC, Intel Xeon)."]}